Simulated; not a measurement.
{"formula": "SrCa2P2", "space_group": "P-3m1", "property": "point defect", "of": {"defect": "Nd on Ca's site"}, "method": {"name": "r²SCAN+rVV10 supercell at one k-point, searched from several starting structures in PBEsol, corrected for its size, and set against HSE06's band edges, with the 4f electrons of Nd held in the core, as many as Nd³⁺ has", "program": "VASP 6.6.1, with our DFT code for the band edges and the permittivity, our DFT code for the search for higher spins, and pydefect 0.10.1 for the correction", "known_error": "This sort of defect wasn't checked systematically, but donors' levels deeper than 0.1 eV were 0.4 eV from measured ones on average, and anion vacancies' 0.6 eV; any level at which the 4f shell of Nd gains or loses an electron is missing, and so is any charge that needs one; formation energies were 0.5 eV off for Schottky and Frenkel pairs, nearly all in halides, and a like calculation of neutral oxygen vacancies was 0.8 eV off."}, "notes": ["Charges from +1 to −1 were calculated, in a supercell of 50 atoms whose images lie 11.0 Å apart. There, at one mean-value k-point, away from Γ, VASP relaxed eight defect structures with PBEsol, and then, with r²SCAN+rVV10, the best at each charge that the defect held. A relaxation stops, often at its first step in the second functional, once it is predicted to gain under 4 meV more in the first or 8 meV in the second, and that gain is counted. One that runs out of steps may have up to 50 meV left. The size correction (after Kumagai and Oba) uses a static permittivity of 12.0 to 14.9 by axis.", "The remaining notes are on the crystal's structure and ground state.", "The gap in r²SCAN+rVV10 is typically 20 to 30% too narrow, by our tests."], "caution": "Some of these results are doubtful; see the notes after them.", "structure": {"cell": {"a": 4.689, "c": 7.435}, "sites": [["Sr", "1a", 0, 0, 0], ["Ca", "2d", "1/3", "2/3", 0.3532], ["P", "2d", "1/3", "2/3", 0.7555]], "relaxed_in": "r²SCAN+rVV10", "starting_structure": "a calculated one from the Alexandria database"}, "values": {"host_band_gap_eV": 2.32, "stable_charges": [1, 0], "further_charges_may_be_stable": true, "transition_levels": [{"charges": "+1/0", "above_valence_band_eV": null, "below_conduction_band_eV": null}], "formation_energy_with_fermi_level_at_valence_band_top_eV": {"+1": -1.13, "0": null, "-1": 3.33}, "formation_energy_with_fermi_level_in_mid_gap_eV": 0.03, "growth_for_these_energies": {"favours_the_defect": "most", "chemical_potentials_from_elements_at_0_K_eV": {"Nd": -0.27, "Ca": -0.05}, "in_equilibrium_with": ["elemental Sr", "solid NdP from the Materials Project"]}, "unpaired_electrons_outside_4f_shells": {"+1": 0, "0": 1}}, "ground_state": {"method": "r²SCAN+rVV10", "program": "our DFT code", "energy_above_hull_meV_per_atom": 0, "magnetic_order": "none"}, "notes_on_the_results": {"notes": ["Aligned by the mean electrostatic potential, HSE06's valence-band top lies 0.24 eV below r²SCAN+rVV10's, and its conduction-band bottom 0.15 eV above r²SCAN+rVV10's, whose gap is 1.93 eV with the supercell's settings. Unless it is said below, a deep level stays put while those edges move, so its depth changes by that edge's shift.", "It isn't known whether the defect can turn negative.", "At a charge of +1, it has 4 P at 2.81 to 2.90 Å, where Ca had 4 P at 2.83 to 2.99 Å. At a charge of 0 the defect has the localised electron. 26% of its orbital is on one Nd, with 15% in all on two Ca nearby. The Nd's 4 bonds to P, of 2.81 to 2.90 Å, lengthen by between 0.00 and 0.08 Å.", "Where a closed shell's last filled and first empty orbitals lay close in energy and were at least partly localised, our DFT code relaxed it in r²SCAN+rVV10 both without spin and as a triplet. For the charge of −1, where they lay 0.11 eV apart, the triplet was then relaxed in VASP too, and there it lies 0.26 eV lower than the closed shell once the spread carriers have moved with the band edges (0.11 eV lower before), and so takes its place. No state with opposed spins and no net moment was sought.", "The following capture's numbers are only for information, and aren't settled, since the energy of one of its two charges isn't. At a charge of 0 the defect can capture a hole from the valence-band top, which frees 1.98 eV. The atoms then move, by 1.6 amu^½ Å in mass-weighted distance, and give 0.26 eV to phonons, so the emission peaks at 1.72 eV. Of that relaxation, 0.13 eV is the correction for the cell's size, mostly for the ions' polarisation beyond it. The motion and its forces are only those within the cell. By the forces that set off that motion, the phonons' mean energy is 29 meV, and so the Huang–Rhys factor is 9.0. That makes the band 0.20 eV wide at half its height in the cold, and 0.29 eV at 300 K. The two states' parabolas cross 2.8 eV up, which is the classical barrier to capture without light. Any error in HSE06's gap passes into these energies.", "The 4f electrons of Nd are held in the core, so any band edge, level or trapping that they would bring is left out. At a charge of −1 the extra electrons spread widely from each of the search's usual starting structures that settled in PBEsol, whose conduction band lies too low. So three distorted starting structures were relaxed again at a k-point where that band lies 0.22 eV higher. None gave a settled structure with those electrons localised in the gap. The triplet at that charge comes from a separate test. A DX centre isn't ruled out.", "At a charge of 0 the electron is loosely trapped. In our tests such ones came out up to 1.1 eV deeper than in HSE06, so that charge's energy and levels aren't settled.", "These numbers aren't settled, and are only for information. With the Fermi level at the valence-band top, the formation energy came out at 0.85 eV at a charge of 0. A localised carrier's energy is from an orbital of the distorted cell without it, and moves with its band edge from r²SCAN to HSE06. Counted from the valence-band top, the runs put the level (+1/0) at 1.98 eV.", "With the Fermi level less than 1.13 eV above the valence-band top its energy is below zero, so it would form until it had pushed the Fermi level back.", "At a charge of −1, where it isn't stable, the last carriers may be the band's own, which only so small a cell holds near the defect. Only the nearest neighbours are listed, so longer bonds may be left out."]}, "run_times": {"this_property": ["Our DFT code, r²SCAN single point, 2 runs (5 atoms): 5 s (75 k-points) and 7 s (320 k-points) on 4 vCPUs (AMD EPYC).", "Our DFT code, r²SCAN single point with band energies, 2 runs (5 atoms, 75 k-points): 5 s (bands at 21 k-points) and 9 s (bands at 68 k-points) on 4 vCPUs (AMD EPYC).", "Our DFT code, HSE06 single point with band energies (5 atoms, 75 k-points, bands at 4 k-points): 29 s on 16 vCPUs (AMD EPYC).", "Our DFT code, r²SCAN single point with band energies (5 atoms, 144 k-points, bands at 4 k-points): 7 s on 4 vCPUs (AMD EPYC).", "Our DFT code, r²SCAN DFPT Γ-point phonons, permittivity and Born charges with their ground state (5 atoms, 144 k-points, further k-points of its own for the field's response): 12 s on 16 vCPUs (AMD EPYC).", "pydefect, finite-size charge corrections, 15 runs: 2 to 3 s each on 4 vCPUs (AMD EPYC), summing to 33 s.", "Our DFT code, r²SCAN+rVV10 relaxation of a supercell's atoms, to compare its spins, 2 runs (50 atoms, 1 k-point): 2.4 min (2 steps) and 6.0 min (spin-polarised, 3 steps) on 4 vCPUs (Intel Xeon).", "Its runs, timed or not, include those on the perfect crystal, and any on an element, but not those behind its hull of competing phases."]}}